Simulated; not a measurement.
{"formula": "Rb2NiMnCl6", "space_group": "R-3m", "property": "Bader charges", "method": {"name": "r²SCAN+U+rVV10 (U = 2.4 eV on Ni and 1.7 eV on Mn), with Bader's analysis of the density", "program": "our DFT code", "known_error": "In our tests on over 100 crystals, our DFT code's and VASP's mean charges of an element differed by 0.01 e in the median, and by about 0.3 e at most, in perchlorates, where our DFT code's match a calculation with all the electrons."}, "notes": ["A Bader charge is not an oxidation state: in a salt it's usually smaller, and in an alloy it also counts how the atoms share the space.", "Our own script averages the atoms' charges, and gives any maximum of the density on a bond between two like atoms of a non-metal or metalloid to those atoms.", "The remaining notes are on the crystal's structure and ground state.", "In our tests on five chlorides and bromides, the gap in r²SCAN with a U was up to 1.5 eV too narrow.", "r²SCAN+U+rVV10 can choose the wrong magnetic order, or give one to a crystal that really has none."], "structure": {"cell": {"a": 6.982, "c": 34.898}, "sites": [["Rb", "6c", 0, 0, 0.1257], ["Rb", "6c", 0, 0, 0.2912], ["Ni", "3a", 0, 0, 0], ["Ni", "3b", 0, 0, 0.5], ["Mn", "6c", 0, 0, 0.4129], ["Cl", "18h", 0.161, 0.839, 0.4589], ["Cl", "18h", 0.1624, 0.8376, 0.04]], "relaxed_in": "r²SCAN+U+rVV10 (U = 2.4 eV on Ni and 1.7 eV on Mn)", "starting_structure": "a calculated one from the Alexandria database"}, "values": {"mean_charges_e": {"Rb": 0.88, "Ni": 1.16, "Mn": 1.46, "Cl": -0.73}, "mean_basin_volumes_Å3": {"Rb": 27.1, "Ni": 10.0, "Mn": 10.7, "Cl": 28.4}}, "ground_state": {"method": "r²SCAN+U+rVV10", "program": "our DFT code", "energy_above_hull_meV_per_atom": 7, "magnetic_order": "ferrimagnetic"}, "run_times": {"this_property": ["Our DFT code, r²SCAN+U+rVV10 single point with Bader charges (20 atoms, 98 k-points, spin-polarised): 46 s on 16 vCPUs (Intel Xeon)."]}}